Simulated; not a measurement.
{"formula": "Ca2ZnAsN", "space_group": "P2_1/m", "property": "surface energy and band edges", "of": {"face": "(1 0 0)", "termination": "CaN, with Ca at 0.12 Å beneath it as cut"}, "method": {"name": "r²SCAN on a slab, with HSE06 for the band edges that are marked so", "program": "dft", "known_error": "In our tests on ten faces, ionisation energies were on average 0.4 eV off in HSE06 and 0.8 in r²SCAN, and up to 1.1 and 1.7 too low (MgO), and seven faces' affinities 0.3 and 0.4 eV off on average, and up to 0.9 and 1.2; the surface energy is untested."}, "notes": ["The cut breaks 6.5 Ca–As (3.11 Å) and 6.5 Ca–N (2.31 Å) bonds per nm², for the two new faces together.", "The slab is bare and stoichiometric. A learned potential (PET-OMat) chose its cut and starting positions, from which r²SCAN relaxed it, with its middle held. A reconstruction may have been missed."], "structure": {"cell": {"a": 6.676, "b": 3.842, "c": 7.996, "beta": 107.52}, "sites": [["Ca", "2e", 0.1767, 0.25, 0.3725], ["Ca", "2e", 0.191, 0.25, 0.9661], ["Zn", "2e", 0.5339, 0.25, 0.7497], ["As", "2e", 0.6931, 0.25, 0.3034], ["N", "2e", 0.8327, 0.25, 0.8286]], "relaxed_in": "r²SCAN", "starting_structure": "a calculated one from the Alexandria database", "slab": {"atoms": 30, "thickness_A": 19.1, "surface_cell": {"a": 3.84, "b": 8.0, "gamma": 90.0}}}, "values": {"surface_energy_J_per_m2": 0.78, "ionisation_energy_eV": 2.38, "electron_affinity_eV": 1.36, "ionisation_energy_hse06_eV": 2.64, "electron_affinity_hse06_eV": 1.19, "gap_at_face_eV": 1.02, "tensile_surface_stress_averaged_over_directions_N_per_m": 1.4, "outer_atoms_move_out_from_slab_middle_A": {"Ca": -0.07, "N": -0.05}}, "ground_state": {"method": "r²SCAN", "program": "dft", "energy_above_hull_meV_per_atom": 0, "magnetic_order": "none"}, "notes_on_the_results": {"notes": ["The remaining notes are on the crystal's structure and ground state.", "At its size, the gap in r²SCAN is typically 20 to 40% too narrow, by our tests, and can be under half the real one."]}, "run_times": {"this_property": ["The learned potential PET-OMat, first guess at the structure, which DFT may not use (10 atoms): 7 s on 4 vCPUs (AMD EPYC).", "The learned potential PET-OMat, screening and relaxations of candidate slabs, 3 runs (at most 128 atoms): from 28 s (1 face) to 3.0 min (14 faces) on 16 vCPUs (Intel Xeon), summing to 4.1 min.", "r²SCAN relaxation in a fixed cell, 2 runs (20 atoms, 15 k-points, cell with vacuum, 5 steps): 21 to 40 s each on 4 vCPUs.", "r²SCAN relaxation in a fixed cell, 4 runs (cell with vacuum): from 23 s (30 atoms, 18 k-points, 4 steps) to 37 s (30 atoms, 24 k-points, 3 steps) on 16 vCPUs (Intel Xeon), summing to 2.2 min.", "r²SCAN single point, 8 runs: from 16 s (20 atoms, 15 k-points, cell with vacuum) to 42 s (20 atoms, 40 k-points, cell with vacuum) on 4 vCPUs, summing to 3.5 min.", "r²SCAN single point, 4 runs (cell with vacuum): from 24 s (30 atoms, 32 k-points) to 44 s (40 atoms, 32 k-points) on 16 vCPUs (Intel Xeon), summing to 2.3 min.", "r²SCAN single point with band energies, 3 runs (bands at 26 k-points, cell with vacuum): from 55 s (30 atoms, 32 k-points) to 94 s (40 atoms, 32 k-points) on 16 vCPUs (Intel Xeon), summing to 3.8 min.", "r²SCAN single point with band energies, 2 runs (10 atoms, bands at 1 k-point): 13 s (48 k-points) and 15 s (72 k-points) on 4 vCPUs (Intel Xeon).", "HSE06 single point with band energies (10 atoms, 72 k-points, bands at 3 k-points): 36 s on 16 vCPUs (Intel Xeon).", "HSE06 single point, 3 runs (cell with vacuum): from 48 s (20 atoms, 15 k-points) to 94 s (30 atoms, 10 k-points) on 16 vCPUs (Intel Xeon), summing to 3.5 min.", "Together these used 4.7 vCPU-hours.", "These runs were for 3 cuts of its faces together."]}}